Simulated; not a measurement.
{"formula": "Na2Si2O5", "space_group": "Pna2_1", "property": "refractive index and optical absorption", "method": {"name": "r²SCAN by independent particles, moved to HSE06's gap, without excitons, local fields, phonons or spin–orbit coupling", "program": "dft", "known_error": "In our tests on 54 crystals with direct gaps over 1.2 eV, it missed the refractive index measured below the gap by 3% on average, while Abbe numbers were about a quarter too high, and absorption near the edge was often only half the measured."}, "notes": ["The onsets share the error of HSE06's gap. In our tests on 19 crystals other than halides to which it gave over 6 eV, HSE06 missed the measured gap, mostly an edge of absorption, by 0.65 eV on average, and was usually too narrow.", "The remaining notes are on the crystal's structure and ground state.", "The gap in r²SCAN is typically 20 to 30% too narrow, by our tests."], "values": {"refractive_index_at_long_wavelengths": 1.51, "electronic_permittivity": 2.28, "refractive_index_at_589_nm": 1.52, "refractive_index_at_589_nm_by_polarisation": {"along a": 1.51, "along b": 1.53, "along c": 1.51}, "birefringence_at_long_wavelengths": 0.018, "birefringence_at_589_nm": 0.019, "abbe_number": 73, "onset_of_direct_absorption_at_1_per_μm_eV": 6.51, "onset_above_band_gap_eV": 0.14, "onset_of_direct_absorption_at_10_per_μm_eV": 8.06, "direct_absorption_at_589_nm_per_μm": 0, "efficiency_of_an_ideal_solar_cell_0.5_μm_thick_by_direct_absorption_percent": 0.0}, "measured": ["Measured on Na2Si2O5 (orthorhombic, Pbcn): refractive index 1.5 (at 589 nm, lower of two listed indices).", "Measured on Na2Si2O5 (orthorhombic, Pbcn): refractive index 1.51 (at 589 nm, higher of two listed indices).", "Measured on Na2Si2O5 (amorphous): refractive index 1.51 (at 546.1 nm)."], "structure": {"cell": {"a": 8.124, "b": 11.905, "c": 4.813}, "sites": [["Na", "4a", 0.0649, 0.2264, 0], ["Na", "4a", 0.1881, 0.6911, 0.0249], ["Si", "4a", 0.0525, 0.932, 0.9509], ["Si", "4a", 0.1084, 0.5256, 0.5682], ["O", "4a", 0.0285, 0.1858, 0.5158], ["O", "4a", 0.0285, 0.9618, 0.6193], ["O", "4a", 0.0571, 0.5139, 0.8981], ["O", "4a", 0.165, 0.6506, 0.5063], ["O", "4a", 0.249, 0.4293, 0.5112]], "relaxed_in": "r²SCAN", "starting_structure": "a measured one from the Crystallography Open Database"}, "ground_state": {"method": "r²SCAN", "program": "dft", "energy_above_hull_meV_per_atom": 0, "magnetic_order": "none"}, "notes_on_the_results": {"notes": ["Every transition is moved up by 1.11 eV, which makes the least direct gap 6.39 eV, as in HSE06. The band gap in HSE06 is 6.37 eV, and without phonons nothing is absorbed between the two.", "The transition across r²SCAN's least direct gap, at Γ, is allowed: its Kane energy 2|p|²/m is 1.08 eV, as a mean over polarisations (1.4 along a, 0.00 along b and 1.8 along c). That is summed over the 2 transitions within about 0.03 eV of the lowest.", "Some polarisation reaches 1 per μm at 6.44 eV, and at 7.02 eV all of them do, a spread of 0.57 eV. By axis, it is first reached at 6.45 eV along a, 7.02 eV along b and 6.44 eV along c.", "Up to 13 eV, the mean ε₂, smoothed by 0.1 eV, has a peak of 2.4 at 11.6 eV."]}, "run_times": {"this_property": ["HSE06 single point with band energies (36 atoms, 18 k-points, bands at 7 k-points): 39 s on 16 vCPUs (AMD EPYC).", "r²SCAN single point with independent-particle optics (36 atoms, 36 k-points, 18-point k-mesh for the optics, 215 bands, k·p interpolation between the k-points): 2.5 min on 4 vCPUs (AMD EPYC).", "r²SCAN single point with independent-particle optics (36 atoms, 36 k-points, 1 k-point for the optics, 66 empty bands): 73 s on 4 vCPUs (AMD EPYC).", "Together these used 25 vCPU-minutes."]}}